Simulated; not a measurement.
{"material": "amorphous Si₅₉N₄₁ at 2.426 g/cm³", "family": "covalent amorphous films", "design": {"base": "Si", "second": "N", "second_percent": 41, "third": null, "third_percent": 0, "fourth": null, "fourth_percent": 0, "packing": 88}, "nominal_atomic_percent": {"N": 41.0, "Si": 59.0}, "method": "One cell of this glass, which learned potentials quenched from the melt and DFT then relaxed. One cell's values scatter about the glass's. Springs hindered gas molecules from forming while it was hot, and where there is Si they also hinder any O from bonding to C or H. The density is an input. So fast a quench leaves far more dangling bonds than a real film has, and the composition may really crystallise or unmix. VASP then calculated the cells in r²SCAN+rVV10 at one k-point, without spin. A cell counts as relaxed if no force is over 0.15 eV/Å. A learned potential proposes how the ions follow a strain or a field, and directions in which it slides are pinned. That can leave one cell's modulus a fifth too high. The moduli are Voigt's averages, an upper bound. Neighbours are counted within 0.4 Å of the sum of their covalent radii but not across four-membered rings, and their means are over the atoms other than hydrogen. The mean bond length averages each kind of bond's median, and leaves out bonds to hydrogen. The formation energy is from the elements' crystals and molecules, whose runs had their own cutoff and k-meshes, with no correction. The electrons' responses are plain r²SCAN's. The spectrum is of independent electrons on a finer mesh, with the empty bands raised by HSE06's shift. The index is at 633 nm, from ε∞ in a finite field, with that spectrum's dispersion. A defect's absorption can pull a cell's index below √ε∞.", "check_against_measurements": {"summary": "Against measurements on deposited films, at their measured densities, this method's mean error, and its root-mean-square error in a change, were: Young's modulus 15% high and 31% (9 cases, and 4 with no value); index 31% high and 76% (10 cases, and 7 with no value); dielectric constant κ 4% low and 23% (13 cases, and 1 with no value). Over amorphous materials of all sorts, they were 1% high and 2% for 50 bond lengths, and 1% high and 13% for 53 coordination numbers. The index did no better than predicting no change. No formation energy or thermal conductivity was compared.", "properties": {"Young's modulus": {"bar": "missed, with an error in a change of 31%, against a bar of 22% and 143% for predicting no change", "least_change_taken_as_resolved": "37%"}, "dielectric constant κ": {"bar": "missed, with an error in a change of 23%, against a bar of 15% and 40% for predicting no change", "least_change_taken_as_resolved": "27%"}, "mean bond length": {"bar": "missed, with an error in a change of 2.7% among films, against a bar of 2% and 22% for predicting no change", "least_change_taken_as_resolved": "4%"}, "mean coordination number": {"bar": "missed, with an error in a change of 13% (15% among films), against a bar of 10% and 69% for predicting no change", "least_change_taken_as_resolved": "17%"}}, "failed": {"refractive index": "an error in a change of 76%, against a bar of 3.5% and 18% for predicting no change"}}, "atoms_in_the_cell": {"N": 42, "Si": 60}, "density_g_per_cm3": 2.426, "youngs_modulus_gpa": 148.341, "mean_coordination": 3.51, "mean_bond_length_angstrom": 1.938, "formation_energy_ev_per_atom": -0.612, "pressure_gpa": -4.373, "bulk_modulus_gpa": 84.038, "shear_modulus_gpa": 61.511, "hse06_gap_between_levels_at_gamma_ev": 1.119, "failures": ["It gave no response to a field. Its ε∞ was very uneven or far too large, as a level in the gap can make it, and is left out."], "structure_from_the_learned_potential": {"cubic_cell_side_angstrom": 11.588, "positions_angstrom": {"N": [[6.141, 0.859, 2.745], [11.467, 8.074, 4.382], [5.648, 7.568, 8.622], [9.172, 0.444, 4.336], [3.561, 6.686, 9.935], [5.036, 9.906, 10.04], [6.855, 10.244, 4.776], [0.386, 8.192, 1.586], [8.136, 0.095, 6.946], [7.421, 3.023, 4.267], [4.687, 8.274, 5.142], [2.397, 9.752, 5.576], [0.369, 1.348, 3.095], [3.096, 9.533, 8.173], [5.805, 9.898, 7.275], [9.403, 9.482, 5.728], [2.079, 3.511, 3.873], [4.254, 10.562, 3.579], [2.407, 1.023, 5.217], [3.566, 5.811, 4.222], [7.247, 7.679, 6.3], [9.702, 3.02, 3.389], [5.311, 1.132, 5.116], [0.024, 10.894, 4.995], [3.791, 0.939, 7.764], [3.99, 3.309, 5.942], [2.624, 11.355, 10.19], [2.803, 8.237, 3.038], [4.412, 11.22, 0.841], [3.152, 4.593, 8.308], [2.838, 8.873, 0.222], [0.302, 8.785, 7.04], [10.718, 11.042, 2.107], [1.22, 11.57, 7.505], [3.019, 1.423, 2.434], [3.173, 6.144, 1.118], [1.896, 10.632, 2.159], [4.798, 3.372, 3.278], [1.091, 5.961, 2.935], [5.089, 5.772, 6.47], [2.774, 7.123, 6.885], [1.016, 6.905, 10.817]], "Si": [[7.953, 2.825, 9.166], [3.993, 6.753, 5.631], [1.992, 1.817, 3.755], [11.108, 9.215, 5.46], [6.679, 10.585, 10.156], [9.304, 6.192, 2.587], [3.48, 9.228, 4.319], [7.765, 7.537, 1.385], [3.457, 11.355, 2.267], [9.543, 10.968, 0.868], [9.117, 1.1, 11.09], [10.766, 0.069, 3.741], [5.54, 1.041, 1.058], [8.884, 4.004, 11.051], [2.685, 11.241, 8.422], [10.758, 7.987, 8.135], [2.079, 8.726, 6.956], [8.414, 10.856, 5.398], [2.696, 7.175, 11.329], [4.524, 4.297, 7.258], [5.689, 11.351, 4.074], [8.252, 3.964, 2.956], [0.507, 6.309, 9.239], [1.916, 8.984, 1.733], [8.212, 9.321, 11.531], [6.608, 5.987, 0.202], [11.39, 0.924, 8.143], [0.69, 2.556, 9.813], [10.723, 11.289, 10.049], [6.508, 1.32, 10.461], [3.649, 4.072, 4.383], [2.79, 4.393, 0.662], [11.071, 2.841, 2.37], [1.507, 11.245, 5.784], [4.815, 9.143, 8.492], [7.403, 10.376, 7.932], [3.905, 1.545, 6.07], [2.742, 6.536, 2.841], [4.459, 1.89, 9.123], [4.107, 2.736, 1.767], [0.694, 0.16, 1.636], [7.024, 3.752, 0.894], [2.635, 6.235, 8.423], [1.2, 4.314, 2.565], [11.322, 7.679, 0.077], [2.84, 3.591, 9.762], [6.374, 6.573, 7.348], [10.706, 2.715, 0.026], [6.129, 8.987, 5.806], [10.171, 9.056, 10.197], [9.442, 6.156, 0.229], [6.437, 4.534, 8.597], [5.936, 2.238, 3.894], [3.729, 10.282, 11.121], [1.186, 0.542, 10.907], [8.879, 2.154, 4.707], [8.655, 8.542, 7.009], [9.083, 1.587, 7.182], [5.284, 6.365, 9.84], [11.467, 7.224, 3.021]]}}, "structure_relaxed_by_dft": {"cubic_cell_side_angstrom": 11.588, "positions_angstrom": {"N": [[6.139, 0.881, 2.761], [11.486, 8.071, 4.375], [5.632, 7.556, 8.605], [9.171, 0.453, 4.331], [3.542, 6.682, 9.909], [5.074, 9.868, 10.045], [6.856, 10.247, 4.771], [0.398, 8.211, 1.571], [8.128, 0.075, 6.932], [7.421, 3.035, 4.281], [4.693, 8.274, 5.126], [2.419, 9.752, 5.576], [0.363, 1.37, 3.103], [3.086, 9.525, 8.186], [5.806, 9.88, 7.27], [9.414, 9.486, 5.706], [2.071, 3.532, 3.889], [4.255, 10.585, 3.584], [2.426, 1.033, 5.219], [3.564, 5.827, 4.215], [7.257, 7.678, 6.297], [9.684, 3.018, 3.381], [5.321, 1.139, 5.138], [0.041, 10.893, 4.952], [3.796, 0.936, 7.778], [3.98, 3.327, 5.963], [2.867, 0.031, 10.108], [2.817, 8.268, 3.011], [4.427, 11.236, 0.856], [3.174, 4.555, 8.333], [2.823, 8.923, 0.168], [0.307, 8.805, 7.017], [10.721, 11.064, 2.081], [1.22, 11.57, 7.468], [3.013, 1.447, 2.436], [3.187, 6.17, 1.099], [1.893, 10.667, 2.146], [4.781, 3.367, 3.307], [1.105, 5.977, 2.921], [5.09, 5.79, 6.457], [2.771, 7.11, 6.881], [1.01, 6.85, 10.83]], "Si": [[7.894, 2.766, 9.247], [3.987, 6.762, 5.629], [1.995, 1.838, 3.766], [11.116, 9.225, 5.441], [6.727, 10.545, 10.155], [9.299, 6.206, 2.593], [3.493, 9.239, 4.306], [7.738, 7.56, 1.425], [3.458, 11.379, 2.273], [9.528, 11.0, 0.85], [9.255, 1.056, 10.956], [10.759, 0.078, 3.72], [5.557, 1.084, 1.06], [8.831, 4.013, 11.135], [2.695, 11.227, 8.319], [10.829, 7.908, 8.104], [2.072, 8.711, 6.948], [8.418, 10.851, 5.383], [2.666, 7.188, 11.29], [4.554, 4.328, 7.259], [5.696, 11.368, 4.078], [8.235, 3.996, 2.975], [0.406, 6.089, 9.273], [1.914, 9.018, 1.71], [8.259, 9.299, 11.516], [6.566, 6.002, 0.248], [11.4, 0.905, 8.154], [0.634, 2.63, 9.811], [10.875, 11.21, 10.036], [6.377, 1.262, 10.422], [3.642, 4.087, 4.399], [2.814, 4.418, 0.683], [11.063, 2.856, 2.379], [1.515, 11.243, 5.749], [4.824, 9.124, 8.491], [7.416, 10.348, 7.92], [3.92, 1.566, 6.095], [2.758, 6.562, 2.82], [4.083, 1.507, 9.471], [4.115, 2.743, 1.785], [0.695, 0.199, 1.617], [6.952, 3.769, 0.963], [2.561, 6.199, 8.424], [1.207, 4.327, 2.561], [11.333, 7.647, 0.068], [2.793, 3.583, 9.778], [6.386, 6.566, 7.335], [10.691, 2.738, 0.039], [6.134, 8.983, 5.796], [10.206, 9.022, 10.175], [9.413, 6.174, 0.235], [6.448, 4.548, 8.607], [5.938, 2.253, 3.915], [3.811, 10.285, 11.14], [1.227, 0.613, 10.897], [8.88, 2.162, 4.718], [8.689, 8.526, 6.989], [9.056, 1.559, 7.21], [5.262, 6.374, 9.835], [11.476, 7.237, 2.999]]}}, "run_times": ["melt and quenches on learned NEPs in LAMMPS, and an anneal on PET-MAD-S 1.6, 6 runs (98 to 102 atoms): 4,215 to 4,515 s each on 4 vCPUs (AMD EPYC).", "r²SCAN+rVV10 relaxation in VASP, 6 runs (98 to 102 atoms): 617 to 1,578 s each on 16 vCPUs (AMD EPYC).", "r²SCAN response to a field in VASP, 4 runs (98 to 102 atoms): 1,292 to 3,558 s each on 16 vCPUs (AMD EPYC).", "r²SCAN response to a field in VASP (again, by damped steps, as the Born charges had missed their sum rule), 3 runs (98 to 102 atoms): 4,679 to 12,824 s each on 16 vCPUs (AMD EPYC, Intel Xeon).", "r²SCAN+rVV10 force constants in VASP, 4 runs (98 to 102 atoms): 575 to 1,578 s each on 16 vCPUs (AMD EPYC, Intel Xeon).", "r²SCAN+rVV10 elastic constants in VASP, 6 runs (98 to 102 atoms): 878 to 1,919 s each on 16 vCPUs (AMD EPYC, Intel Xeon).", "HSE06 levels in VASP, 4 runs (98 to 102 atoms): 87 to 194 s each on 16 vCPUs (AMD EPYC, Intel Xeon).", "r²SCAN optical spectrum in VASP, 4 runs (98 to 102 atoms): 444 to 1,291 s each on 16 vCPUs (AMD EPYC)."]}